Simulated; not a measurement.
{"formula": "Sr2CrO4", "space_group": "Pna2_1", "property": "magnetic ground state among collinear orders", "method": {"name": "r²SCAN+U (U = 1 eV on Cr)", "program": "dft", "known_error": "On oxides and halides with a U in our tests, it told rightly whether a magnet has a net moment or is an antiferromagnet in 158 of 184, missed measured ordered moments by 0.3 μB on average, and gave an order to 10 of 11 that really have none. Its competing phases and elements may have used any of our builds. Put on one zero, their energies agreed within 0.13 meV per atom in nine of ten, but about one magnetic run in fifty ended in another state."}, "notes": ["The moments are spins alone, and a site's is that within a sphere whose radius is about 0.4 of its atom's shortest bond.", "A label such as O3 counts that element's sites, in the structure's order.", "A crystal with this formula and space group has been made, but this one began from another, predicted structure, and needn't have the same arrangement of atoms.", "In our tests on oxides, the gap in r²SCAN with a U missed measured ones by 0.5 eV on average, and was about as often too wide as too narrow."], "caution": "Some of these results are doubtful; see the notes after them.", "structure": {"cell": {"a": 7.198, "b": 10.023, "c": 5.773}, "sites": [["Sr", "4a", -0.01, 0.1996, 0.0116], ["Sr", "4a", 0.1553, 0.4284, 0.5], ["Cr", "4a", 0.2012, 0.0854, 0.4934], ["O", "4a", 0.0243, 0.9532, 0.8967], ["O", "4a", 0.1595, 0.4405, 0.0399], ["O", "4a", 0.2005, 0.6489, 0.7337], ["O", "4a", 0.2604, 0.7103, 0.2045]], "relaxed_in": "r²SCAN+U (U = 1 eV on Cr)", "starting_structure": "a guess, made by putting other elements into another crystal's structure, and relaxing or resizing it with learned potentials"}, "values": {"magnetic_order": "ferromagnetic", "kind_of_order_is_decided_in_this_method": false, "net_moment_μB_per_formula_unit": 2.0, "magnetisation_T": 0.22, "site_moments_μB": {"Cr": 1.5, "O3": 0.03}, "list_of_orders": [{"order": "parallel spins", "energy_meV_per_magnetic_atom": 0}, {"order": "spins opposed in none of the Cr–Cr pairs at 4.43 Å, all at 4.88 Å and none at 5.77 Å", "energy_meV_per_magnetic_atom": 0.4}, {"order": "spins opposed in half of the Cr–Cr pairs at 4.43 Å, half at 4.88 Å and all at 5.77 Å", "energy_meV_per_magnetic_atom": 0.6}, {"order": "spins opposed in half of the Cr–Cr pairs at 4.43 Å, all at 4.88 Å and all at 5.77 Å", "energy_meV_per_magnetic_atom": 0.8}, {"order": "spins opposed in all of the Cr–Cr pairs at 4.43 Å, half at 4.88 Å and none at 5.77 Å", "energy_meV_per_magnetic_atom": 1.0}]}, "ground_state": {"method": "r²SCAN+U", "program": "dft", "energy_above_hull_meV_per_atom": 15}, "notes_on_the_results": {"notes": ["By their coarse meshes of k-points, the list's energies can be several meV off.", "The crystal's relaxation moved far from the starting structure.", "The crystal lies 15 meV per atom above another structure of this formula, a measured one (COD 1539958) in space group Pna2_1 too but with its atoms arranged differently.", "The magnetic order is undecided, since the lowest states are too close to rank with confidence. One of them has opposed spins and no net moment, and the values are for another.", "This is the lowest state found from 14 collinear starts. The list's distances and energies, per Cr, are from rougher runs with fewer k-points, on the structure relaxed from parallel spins. With the full k-points, and relaxed only where that promised a gain, the best other state lies 0.4 meV per Cr higher. The gap depends on the order: in r²SCAN+U and on the same k-points, another state, with opposed spins and no net moment, has a gap that is 0.09 eV wider. In the rougher runs, an opposed order at +1.0 meV per Cr has a gap in r²SCAN+U that is 0.18 eV wider than parallel spins'. The list leaves out further states, from +0.9 up.", "The electrons with a U may settle in several states, and this is the lowest that a search found in this cell."]}}